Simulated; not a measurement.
{"formula": "CoSn(PO4)2", "space_group": "P2_1/m", "property": "refractive index and optical absorption", "method": {"name": "r²SCAN+U by independent particles, moved to HSE06's gap, without excitons, local fields, phonons or spin–orbit coupling", "program": "dft", "known_error": "We have no test on magnets, and in our tests on 54 other crystals with direct gaps over 1.2 eV, it missed the refractive index measured below the gap by 3% on average."}, "notes": ["In a magnet one shift for all transitions is crude, and those within an ion's own shell, which colour many such crystals, are missing.", "The onsets share the error of HSE06's gap. In our tests on 44 magnetic insulators of 3d metals, HSE06 missed the measured gap, mostly an edge of absorption, by 0.7 eV on average, and was usually too wide.", "The remaining notes are on the crystal's structure and ground state.", "In our tests on oxides, the gap in r²SCAN with a U missed measured ones by 0.5 eV on average, and was about as often too wide as too narrow.", "r²SCAN+U can choose the wrong magnetic order, or give one to a crystal that really has none."], "structure": {"cell": {"a": 4.89, "b": 5.892, "c": 9.903, "beta": 90.52}, "sites": [["Co", "2e", 0.0776, 0.25, 0.2202], ["Sn", "2e", 0.4354, 0.25, 0.7217], ["P", "2e", 0.6127, 0.25, 0.4095], ["P", "2e", 0.872, 0.25, 0.9094], ["O", "2e", 0.1776, 0.25, 0.8771], ["O", "2e", 0.3097, 0.25, 0.3879], ["O", "2e", 0.6851, 0.25, 0.561], ["O", "2e", 0.8334, 0.25, 0.0587], ["O", "4f", 0.28, 0.5494, 0.1655], ["O", "4f", 0.241, 0.5436, 0.6595]], "relaxed_in": "r²SCAN+U (U = 2.3 eV on Co)", "starting_structure": "a calculated one from the Materials Project"}, "values": {"refractive_index_at_long_wavelengths": 1.73, "electronic_permittivity": 2.98, "refractive_index_at_589_nm": 1.75, "refractive_index_at_589_nm_by_polarisation": {"along b": 1.74, "at 29° from a": 1.74, "at 28° from c": 1.76}, "birefringence_at_long_wavelengths": 0.018, "birefringence_at_589_nm": 0.018, "abbe_number": 50, "onset_of_direct_absorption_at_1_per_μm_eV": 4.5, "onset_above_band_gap_eV": 0.95, "onset_of_direct_absorption_at_10_per_μm_eV": 5.86, "direct_absorption_at_589_nm_per_μm": 0, "efficiency_of_an_ideal_solar_cell_0.5_μm_thick_by_direct_absorption_percent": 0.0}, "ground_state": {"method": "r²SCAN+U", "program": "dft", "energy_above_hull_meV_per_atom": 34, "magnetic_order": "antiferromagnetic"}, "notes_on_the_results": {"notes": ["Every transition is moved up by 0.84 eV, which makes the least direct gap 3.58 eV, as in HSE06. The band gap in HSE06 is 3.55 eV, and without phonons nothing is absorbed between the two.", "The transition across r²SCAN+U's least direct gap is forbidden or nearly so: its Kane energy 2|p|²/m is under 0.01 eV. The first transition at that point whose mean Kane energy is 1 eV or more lies 2.16 eV higher.", "Direct absorption that is under 1 per μm, but can still matter in a thick piece, begins at the least direct gap of 3.58 eV.", "Some polarisation reaches 1 per μm at 4.32 eV, and at 4.88 eV all of them do, a spread of 0.55 eV. The first polarisation lies at 39° from a and the last at 21° from c, 71° apart. In between, the strongest absorption falls back to 1.6 per μm, at 4.86 eV.", "Up to 11 eV, the mean ε₂, smoothed, has a peak of 1.5 at 7.4 eV."]}, "run_times": {"this_property": ["HSE06 single point with band energies (48 atoms, 20 k-points, bands at 6 k-points, spin-polarised): 2.0 min on 32 vCPUs (AMD EPYC).", "r²SCAN+U single point with independent-particle optics, 2 runs (48 atoms, 64 k-points, spin-polarised): 2.5 min (1 k-point for the optics, 91 empty bands) and 2.6 h (149 empty bands) on 16 vCPUs (AMD EPYC).", "Together these used 43 vCPU-hours."]}}